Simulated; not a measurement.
{"formula": "BiScS2", "space_group": "P1", "property": "large polarons", "method": {"name": "r²SCAN+rVV10, by Fröhlich's model and Feynman's solution of it, from the band masses, the Born charges and the vibrations at Γ, with the response to a field in r²SCAN", "program": "dft", "known_error": "In our tests on six simple semiconductors and halides, the electrons' coupling lay within 20% of the value that follows from measurements in five (listed by Devreese, arXiv:cond-mat/0004497) and was half of it in CuCl (whose measured phonon we took from memory), and holes, edges of d or f bands and compounds of Pb, Bi or Po weren't tested."}, "notes": ["Spin–orbit coupling is left out. Where an edge is made of the levels of Bi, other than s levels, it can change that carrier's mass severalfold, and the other values change with the mass.", "Masses are in electron masses, at the polar phonons' energy from each band edge, and α is the Fröhlich coupling. The model leaves out short-range forces, which can trap a carrier whatever its α.", "Here k is in the reciprocal vectors of the cell that is given.", "The remaining notes are on the crystal's structure and ground state.", "Without spin–orbit coupling, the gap in r²SCAN+rVV10 of a compound of Pb, Bi or Po can be far wider than the real one, as it is in PbTe and Bi₂Te₃.", "With spin–orbit coupling a gap in r²SCAN+rVV10 is usually too narrow, so it needn't be nearer the real one than the gap without."], "caution": "Some of these results are doubtful; see the notes after them.", "structure": {"cell": {"a": 3.888, "b": 6.368, "c": 8.165, "alpha": 93.1, "beta": 96.23, "gamma": 90.58}, "sites": [["Bi", "1a", 0, 0, 0], ["Bi", "1a", 0.4846, 0.6393, 0.0018], ["Sc", "1a", 0.1082, 0.4348, 0.4988], ["Sc", "1a", 0.6086, 0.9429, 0.505], ["S", "1a", 0.0673, 0.082, 0.3263], ["S", "1a", 0.1505, 0.7876, 0.6719], ["S", "1a", 0.5751, 0.594, 0.3259], ["S", "1a", 0.6464, 0.2917, 0.6642]], "relaxed_in": "r²SCAN+rVV10", "starting_structure": "a calculated one from the Alexandria database"}, "values": {"electron_frohlich_coupling": null, "electron_polaron_binding_meV": null, "electron_polaron_mass_m_e": null, "hole_frohlich_coupling": 0.714, "hole_polaron_binding_meV": 22, "hole_polaron_mass_m_e": 0.26, "mean_longitudinal_polar_phonon_meV": 31}, "ground_state": {"method": "r²SCAN+rVV10", "program": "dft", "energy_above_hull_meV_per_atom": 54, "magnetic_order": "none"}, "notes_on_the_results": {"notes": ["ε∞ is 10.34 and ε₀ is 21.0, and 1/ε∞ − 1/ε₀, as a mean over directions, is 0.0493. The longitudinal polar modes that screen most lie between 17 and 46 meV.", "Electrons, at a point near k = (0.36, 0.01, −0.56): the conductivity mass is 0.49, and α uses ⟨√m⟩² = 0.59. Summed over the polar modes, α is 0.84, and with a mean phonon of 31 meV the length √(ħ/2mω) is 14.4 Å. The polaron is bound by 26.5 meV, and its mass is 0.58. With the band's anisotropy, the coupling is taken to add to the polaron's mass as α = 1.00 would in a round band. By direction and band, the masses run from about 0.26 to 2.4 or more, so one mass stands for them only roughly. None of these numbers for the electrons counts as a value, since in r²SCAN+rVV10 another valley at the zone-boundary point k = (0.5, −0.5, 0), or a flat stretch of the band, lies within 0.05 eV of their edge, and the model leaves that out.", "Holes, at the zone-boundary point k = (0, 0.5, −0.5): the conductivity mass is 0.21, and α uses ⟨√m⟩² = 0.39. Summed over the polar modes, α is 0.71, and with a mean phonon of 31 meV the length √(ħ/2mω) is 17.8 Å. The polaron is bound by 22.3 meV, and its mass is 0.26. With the band's anisotropy, the coupling is taken to add to the polaron's mass as α = 1.18 would in a round band. By direction and band, the masses run from about 0.070 to 2.1 or more, so one mass stands for them only roughly.", "With so narrow a calculated gap, ε∞ and a light band's mass can be far off, and the polarons' values with them.", "Spin–orbit coupling closes the gap in r²SCAN+rVV10, so these values, which leave it out, may be far off."]}, "run_times": {"this_property": ["r²SCAN+rVV10 finite-difference Γ-point phonons with their ground state (8 atoms, 108 k-points): 4.0 min on 16 vCPUs (Intel Xeon).", "r²SCAN DFPT permittivity and Born charges with their ground state (8 atoms, 108 k-points, 450-point k-mesh for the density and further k-points of its own for the field's response): 8.5 min on 16 vCPUs (Intel Xeon).", "r²SCAN+rVV10 single point with band energies, 2 runs (8 atoms, 108 k-points): 15 s (bands at 392 k-points) and 23 s (bands at 189 k-points) on 16 vCPUs (Intel Xeon).", "r²SCAN+rVV10 single point with band energies, 3 runs (8 atoms, 108 k-points, bands at 7 k-points): 19 s each on 4 vCPUs (Intel Xeon), summing to 57 s.", "Together these used 3.6 vCPU-hours."]}}